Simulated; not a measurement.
{"formula": "Na2Cu2PuSe4", "space_group": "C2/m", "property": "Bader charges", "method": {"name": "r²SCAN, with Bader's analysis of the density", "program": "our DFT code", "known_error": "In our tests on over 100 crystals, our DFT code's and VASP's mean charges of an element differed by 0.01 e in the median, and by about 0.3 e at most, in perchlorates, where our DFT code's match a calculation with all the electrons."}, "notes": ["Sites are numbered by element in the order of the structure's list, and are given only where an element's atoms differ by 0.05 e or more.", "A Bader charge is not an oxidation state: in a salt it's usually smaller, and in an alloy it also counts how the atoms share the space.", "Our own script averages the atoms' charges, and gives any maximum of the density on a bond between two like atoms of a non-metal or metalloid to those atoms.", "Electrons between the atoms, as in an electride, count as an atom's unless the density has a maximum there.", "The values leave out spin–orbit coupling.", "The remaining notes are on the crystal's structure and ground state.", "A partly filled 5f shell has several states in r²SCAN, and a calculation can end in one that is up to 0.1 eV per atom above the lowest, with another gap and another ranking of the magnetic orders.", "r²SCAN puts the filled 5f levels of plutonium too high and the empty ones too low, which can close a gap.", "r²SCAN can give a metal moments that are too large, or that the real one lacks, and can choose the wrong order."], "caution": "The crystal's structure or ground state is in some doubt; see the notes after the results.", "structure": {"cell": {"a": 14.504, "b": 3.98, "c": 7.535, "beta": 112.41}, "sites": [["Na", "4i", 0.1324, 0, 0.5617], ["Cu", "4i", 0.3135, 0, 0.0021], ["Pu", "2a", 0, 0, 0], ["Se", "4i", 0.211, 0, 0.2071], ["Se", "4i", 0.4819, 0, 0.2533]], "relaxed_in": "r²SCAN", "starting_structure": "a calculated one from the Open Quantum Materials Database"}, "values": {"mean_charges_e": {"Na": 0.87, "Cu": 0.35, "Pu": 1.74, "Se": -1.05}, "charges_of_unlike_sites_e": {"Se1": -0.99, "Se2": -1.11}, "mean_basin_volumes_Å3": {"Na": 10.2, "Cu": 13.9, "Pu": 19.6, "Se": 33.3}}, "ground_state": {"method": "r²SCAN", "program": "our DFT code", "energy_above_hull_meV_per_atom": 0, "magnetic_order": "antiferromagnetic"}, "notes_on_the_results": {"notes": ["The remaining notes are on the crystal's structure and ground state.", "The ground state's moments on plutonium are the spins alone, without the orbital moments that spin–orbit coupling brings. The real moments on plutonium, and their order, may be quite different, or they may vanish."]}, "run_times": {"this_property": ["Our DFT code, r²SCAN single point with Bader charges (18 atoms, 240 k-points, spin-polarised): 3.7 min on 16 vCPUs (AMD EPYC)."]}}